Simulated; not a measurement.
{"formula": "Na4SiS4", "space_group": "P-42_1c", "property": "refractive index and optical absorption", "method": {"name": "r²SCAN by independent particles, moved to HSE06's gap, without excitons, local fields, phonons or spin–orbit coupling", "program": "dft", "known_error": "In our tests on 54 crystals with direct gaps over 1.2 eV, it missed the refractive index measured below the gap by 3% on average, while Abbe numbers were about a quarter too high, and absorption near the edge was often only half the measured."}, "notes": ["The onsets share the error of HSE06's gap. In our tests on 150 semiconductors to which it gave 1 to 4 eV, HSE06 missed the measured gap by 0.3 eV on average, and was up to about 1 eV too narrow in ionic ones.", "The remaining notes are on the crystal's structure and ground state.", "The gap in r²SCAN is typically 20 to 30% too narrow, by our tests."], "caution": "The crystal's structure or ground state is in some doubt; see the notes after the results.", "structure": {"cell": {"a": 7.64, "c": 6.801}, "sites": [["Na", "8e", 0.0911, 0.2998, 0.4703], ["Si", "2a", 0, 0, 0], ["S", "8e", 0.0839, 0.7829, 0.8237]], "relaxed_in": "r²SCAN", "starting_structure": "a guess, made by putting other elements into another crystal's structure, and relaxing or resizing it with learned potentials"}, "values": {"refractive_index_at_long_wavelengths": 1.94, "electronic_permittivity": 3.75, "refractive_index_at_589_nm": 2.0, "refractive_index_at_589_nm_by_polarisation": {"across c": 2.0, "along c": 1.99}, "birefringence_at_long_wavelengths": 0.011, "birefringence_at_589_nm": 0.012, "abbe_number": 22, "onset_of_direct_absorption_at_1_per_μm_eV": 4.55, "onset_above_band_gap_eV": 0.63, "onset_of_direct_absorption_at_10_per_μm_eV": 4.96, "direct_absorption_at_589_nm_per_μm": 0, "efficiency_of_an_ideal_solar_cell_0.5_μm_thick_by_direct_absorption_percent": 0.0}, "ground_state": {"method": "r²SCAN", "program": "dft", "energy_above_hull_meV_per_atom": 9, "magnetic_order": "none"}, "notes_on_the_results": {"notes": ["Every transition is moved up by 0.47 eV, which makes the least direct gap 3.92 eV, as in HSE06. That is also its band gap.", "The transition across r²SCAN's least direct gap, at Γ, is weak: its Kane energy 2|p|²/m is 0.54 eV, as a mean over polarisations (0.81 across c and 0.00 along c). That is summed over the 2 transitions within about 0.03 eV of the lowest. The first transition at that point whose mean Kane energy is 1 eV or more lies 0.62 eV higher.", "Direct absorption that is under 1 per μm, but can still matter in a thick piece, begins at the least direct gap of 3.92 eV.", "The polarisations' onsets lie close together: their spread, from where one reaches 1 per μm to where all do, is 0.06 eV.", "Up to 11 eV, the mean ε₂, smoothed by 0.1 eV, has a peak of 7.4 at 8.3 eV.", "The remaining notes are on the crystal's structure and ground state.", "The crystal lies 9 meV per atom above another structure of this formula, one built by analogy with a form of Na₄SiSe₄, in space group Pnma."]}, "run_times": {"this_property": ["HSE06 single point with band energies (18 atoms, 3×3×3 k-mesh, bands at 4 k-points): 22 s on 16 vCPUs (Intel Xeon).", "r²SCAN single point with independent-particle optics (18 atoms, 48 k-points, 12-point k-mesh for the optics, 139 bands, k·p interpolation between the k-points): 61 s on 4 vCPUs (AMD EPYC).", "r²SCAN single point with independent-particle optics (18 atoms, 48 k-points, 1 k-point for the optics, 35 empty bands): 21 s on 4 vCPUs (AMD EPYC).", "Together these used 11 vCPU-minutes."]}}